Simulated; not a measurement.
{"formula": "AgZnGa", "space_group": "I4mm", "property": "optical response and colour of a metal", "method": {"name": "r²SCAN", "program": "dft", "known_error": "In our tests on 21 metals, its reflectance near 633 nm missed the measured one by 4 percentage points in the median, but by 19 to 28 in copper, TiN and AuAl₂, and in an earlier test by 38 in VN."}, "notes": ["The spectrum is that of independent particles, without local fields or spin–orbit coupling. The free electrons' damping isn't calculated, but taken as 0.1 eV. The transitions between bands are smeared by 0.1 eV, and their lifetimes, which would smooth peaks and dips, are left out.", "A reflectance is a flat surface's at normal incidence, and the colour is that of its mirror reflection in daylight. They and ε are means over polarisations. The film is free-standing and has that mean ε, and the sunlight is AM1.5G. The sphere is far smaller than the wavelength, and a value for a range is a mean over photon energy. The dip is the lowest clear local minimum from 390 to 750 nm, and its place is only rough.", "r²SCAN puts the filled d bands of Ag too high, so any transitions from them begin too low, in a true metal by some tenths of an eV.", "The lowest plasmon is taken as the first energy at which ε₁ rises through zero with an ε₂ under 2, or under 5 if that zero is sharp. The strongest peak of energy loss can lie far higher. Over 8 eV ε₁ often grazes zero, so the plasmon can be many eV wide, and another zero could have counted. Its energy hasn't been tested against measurement."], "structure": {"cell": {"a": 3.483, "c": 8.077}, "sites": [["Ag", "2a", 0, 0, 0], ["Zn", "2a", 0, 0, 0.3353], ["Ga", "2a", 0, 0, 0.6674]], "relaxed_in": "r²SCAN", "starting_structure": "a calculated one from the Alexandria database"}, "values": {"unscreened_plasma_energy_of_free_electrons_eV": 8.26, "least_unscreened_plasma_energy_over_polarisations_eV": 6.36, "polarisation_of_plasmon_and_onset": "across c", "lowest_plasmon_eV": 11.41, "interband_onset_eV": null, "reflectance_percent": {"450 nm": 72, "550 nm": 74, "633 nm": 74, "650 nm": 74}, "permittivity_at_633_nm": {"ε1": -18, "ε2": 22}, "dip_in_reflectance": {"wavelength_nm": 430, "reflectance_percent": 72}, "interband_ε2": {"0.5 eV": 56, "0.75 eV": 57, "1 eV": 46, "1.25 eV": 36, "1.5 eV": 25, "2 eV": 21, "3 eV": 15, "5 eV": 2.5}, "plasmonic_quality_−ε1/ε2_at_633_nm": 0.81, "colour_CIELAB": {"L*": 89, "a*": 0, "b*": 1, "C*": 1}, "sunlight_absorbed_by_an_opaque_piece_percent": 22, "daylight_through_a_10_nm_film_percent": 18, "width_of_hyperbolic_range_eV": 0.0, "absorption_of_a_small_sphere_in_water_um2_per_um3": {"400 to 700 nm": 9.1, "700 to 1350 nm": 2.5}, "mean_interband_ε2_from_800_to_2500_nm": 44}, "ground_state": {"method": "r²SCAN", "program": "dft", "energy_above_hull_meV_per_atom": 75, "magnetic_order": "none"}, "notes_on_the_results": {"notes": ["The free electrons' plasma energy is 8.26 eV (9.1 across c and 6.4 along c). The plasmon is given for light polarised across c, where the crystal conducts best. With the transitions between bands, the lowest plasmon lies at 11.41 eV, where that polarisation's ε₁ rises through zero and ε₂, with the free electrons' part, is 1.1.", "Up to 8 eV, the mean ε₂ of the transitions between bands has a local peak of 56 at 0.7 eV. For light polarised across c, the ε₂ of the transitions between bands is already over 1 at 0.3 eV, the lowest energy that is looked at, so no onset is given. A clear window, in which it stays under 1 just above the plasmon, is looked for only where the plasmon lies under 5 eV.", "At 633 nm, by axis, ε is −27 + 19i across c and 1.3 + 27i along c. Depending on the polarisation, it reflects 82% across c and 58% along c, a contrast of 24 points.", "The absorption of a small sphere of it in water has no strong, clear peak between 0.5 and 5 eV, but rises to 169 μm² per μm³ by 5 eV. The sphere's plasmon needs ε₁ near −3.5 and a small ε₂.", "From 1.85 eV to 2.07 eV, ε₁ is negative for one polarisation and positive for another. But to count as hyperbolic it has to be larger in size than ε₂ in both, and no such range is 0.05 eV wide. Within that stretch it comes nearest at 1.96 eV, where ε is −27 + 19i across c and 1.3 + 27i along c."]}, "run_times": {"this_property": ["r²SCAN single point with independent-particle optics (3 atoms, 1,200 k-points, 300-point k-mesh for the optics, 39 bands, k·p interpolation between the k-points): 42 s on 4 vCPUs (Intel Xeon)."]}}